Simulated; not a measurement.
{"material": "amorphous Ge₂₂Te₇₈ oxide", "nominal_atomic_percent": {"Ge": 7.33, "O": 66.67, "Te": 26.0}, "how_its_cells_were_made": "The learned potential PET-MAD-S 1.6 cooled 6 melts of about 100 atoms (starting temperature 2800 to 3100 K) at 61 to 67 K/ps, with its pressure corrected to DFT's, to 45% of their starting temperature, and then to 300 K in a few ps. VASP, in r²SCAN+rVV10 without spin, then relaxed each glass's atoms and volume at 0 K. Springs kept the hot anions from pairing. So fast a quench leaves more disorder than a real glass has, and the composition may really crystallise or unmix.", "cells": 6, "density": {"method": "The volume that VASP's r²SCAN+rVV10 gave after the learned potential's quench.", "known_error": "It was 4% from the measured density (root mean square) in 45 oxide glasses and dense films.", "g_per_cm3": 5.32}, "thermal_conductivity": {"method": "Calculated by the harmonic theory of Allen and Feldman, in r²SCAN+rVV10 without spin, by our plane-wave PAW DFT code. That relaxed each cell's atoms again at its volume, to 0.003 eV/Å, and found its force constants by perturbation theory, at 500 eV and Γ. They were interpolated to 4×4×4 wavevectors, with the long-ranged forces of the Born charges. A mode's diffusivity sums its couplings to the others by the heat flux, and we gave that sum's delta function a Gaussian's standard deviation of 0.92 to 0.98 meV, which is four spacings of the lower half of the modes. The modes have Bose–Einstein statistics, and the structure is frozen at every temperature. Anharmonicity, the long free paths of sound waves, any electrons' heat and a film's interfaces are left out.", "known_error": "It usually reads low, and it failed its check on films. For about 55 bulk oxide glasses at room temperature, it gave a median 0.8 of the measured value, and 0.65 to 1.1 for eight in ten. About a quarter of those were measured as diffusivities, which we multiplied by our own heat capacities. For 19 oxide and nitride films the median was 0.8 too, but that range was 0.5 to 1.6, and it predicted the changes between one laboratory's films no better than assuming none. In–Zn and In–Ga–Zn oxides read 0.45 to 0.75, and no oxide of Hf or Zr could be checked. Other temperatures are nearly unchecked, and the cold values can be much lower still, as Si₃N₄'s was at 100 K.", "numerical_tests": "In tests on three to fourteen oxide cells each, other k-points, a higher cutoff or HSE06 moved the value at 300 K by under 2%. Twice the atoms moved Al₂O₃'s by 2%, and SiO₂'s by −1 ± 8%. VASP's force constants, with our own sum, agreed within 3% in two cells.", "at_300_k_w_per_m_k": 0.489, "its_standard_error_over_the_cells": 0.01, "by_cell_at_300_k_w_per_m_k": {"1": 0.471, "2": 0.49, "3": 0.461, "4": 0.468, "5": 0.495, "6": 0.546}, "thermal_diffusivity_at_300_k_mm2_per_s": 0.236, "by_temperature_w_per_m_k": {"100 K": 0.284, "150 K": 0.363, "200 K": 0.419, "250 K": 0.459, "300 K": 0.489, "400 K": 0.527, "500 K": 0.548, "600 K": 0.562}}, "minimum_thermal_conductivity": {"method": "Cahill and Pohl's formula, for comparison, with the speeds of sound from Voigt's averages of VASP's r²SCAN+rVV10 elastic constants. For those a learned potential proposed how the ions follow a strain.", "known_error": "For about 75 oxides and nitrides, the value at 300 K was a median 1.0 times the measured one, and 0.7 to 1.6 for eight in ten. Such cells' Young's moduli average about a fifth under the measured ones, so the speeds are probably a tenth low.", "longitudinal_and_transverse_speeds_km_per_s": [3.31, 1.91], "at_300_k_w_per_m_k": 0.61, "at_high_temperature_w_per_m_k": 0.64}, "thermodynamics": {"method": "Our harmonic sums over the same r²SCAN+rVV10 modes of our DFT code, at constant volume.", "known_error": "They weren't checked against measurements. They leave out anharmonicity, expansion, the glass transition and the configurational entropy.", "heat_capacity_j_per_g_k": {"100 K": 0.186, "150 K": 0.26, "200 K": 0.315, "250 K": 0.357, "300 K": 0.389, "400 K": 0.43, "500 K": 0.454, "600 K": 0.468}, "vibrational_entropy_at_300_k_j_per_k_and_mole_of_atoms": 22.8, "zero_point_energy_mev_per_atom": 65.3}, "vibrations": {"method": "Our sums over the same harmonic r²SCAN+rVV10 modes and Allen–Feldman diffusivities of our DFT code, with the cells pooled. A participation ratio is 1 where all atoms share a mode's energy equally.", "known_error": "They weren't checked against measurements. In four cells of various glasses, VASP's wavenumbers agreed within about 5 cm⁻¹ (root mean square). So small a cell describes the lowest band poorly, and overstates a localised mode's participation ratio.", "columns": ["per cent of the modes", "their mean diffusivity in mm²/s", "per cent of the conductivity at 300 K", "their mean participation ratio at Γ", "per cent of the infrared intensity at Γ, by the Born charges of every cell"], "by_wavenumber_per_cm": {"0 to 50": [4.4, 0.506, 12.3, 0.28, 0.4], "50 to 100": [10.3, 0.335, 18.9, 0.31, 1.5], "100 to 150": [9.5, 0.25, 12.7, 0.35, 2.5], "150 to 200": [9.7, 0.223, 11.3, 0.4, 4.0], "200 to 250": [9.4, 0.222, 10.5, 0.4, 7.2], "250 to 300": [8.2, 0.217, 8.5, 0.36, 7.7], "300 to 350": [6.7, 0.208, 6.3, 0.32, 9.0], "350 to 400": [5.2, 0.173, 3.8, 0.23, 5.7], "400 to 450": [5.0, 0.144, 2.9, 0.16, 5.8], "450 to 500": [4.6, 0.13, 2.2, 0.14, 5.7], "500 to 550": [3.5, 0.084, 1.0, 0.1, 4.0], "550 to 600": [3.2, 0.114, 1.1, 0.11, 9.2], "600 to 650": [4.3, 0.194, 2.3, 0.17, 12.9], "650 to 700": [4.1, 0.21, 2.1, 0.18, 8.8], "700 to 750": [4.0, 0.231, 2.0, 0.2, 6.9], "750 to 800": [4.0, 0.194, 1.5, 0.17, 4.1], "800 to 850": [2.6, 0.123, 0.6, 0.09, 2.9], "850 to 900": [1.0, 0.054, 0.1, 0.05, 1.3], "900 to 950": [0.3, 0.015, 0.0, 0.03, 0.3], "950 to 1000": [0.1, 0.01, 0.0, 0.01, 0.2]}}, "dielectric_response": {"method": "Perturbation theory in r²SCAN+rVV10 by our DFT code, on a shifted 2×2×2 mesh, with the ions' part from the harmonic modes at Γ. One soft mode can dominate that part in a cell, so these are medians over every cell.", "known_error": "These weren't themselves checked against measurements. In 356 oxide cells both constants were a median 2% above those of a method in VASP, whose static constant erred by about 25% against measured oxides. That one was 1.6 to 1.8 times too high for five of nine films with much La or Zr, and only 0.4 to 0.6 of the four highest measured constants, those of Nb₂O₅, SrTa₂O₆, LaLuO₃ and a bismuth borate.", "electronic_dielectric_constant": 4.18, "static_dielectric_constant": 17.3, "mean_born_charges_e": {"Ge": 3.85, "O": -2.08, "Te": 4.25}}, "run_times": ["r²SCAN+rVV10 relaxation, perturbation theory with a field and Allen–Feldman sums in our DFT code, 6 runs (99 to 102 atoms): 690 to 821 s each on 16 vCPUs (AMD EPYC)."]}